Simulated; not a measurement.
{"formula": "Na2InNpCl6", "space_group": "R3", "property": "Bader charges", "method": {"name": "r²SCAN+U (U = 1 eV on Np), with Bader's analysis of the density", "program": "our DFT code", "known_error": "In our tests on over 100 crystals, our DFT code's and VASP's mean charges of an element differed by 0.01 e in the median, and by about 0.3 e at most, in perchlorates, where our DFT code's match a calculation with all the electrons."}, "notes": ["A Bader charge is not an oxidation state: in a salt it's usually smaller, and in an alloy it also counts how the atoms share the space.", "Our own script averages the atoms' charges, and gives any maximum of the density on a bond between two like atoms of a non-metal or metalloid to those atoms.", "The values leave out spin–orbit coupling.", "The remaining notes are on the crystal's structure and ground state.", "The ground state's moments on neptunium are the spins alone, without the orbital moments that spin–orbit coupling brings. The real moments on neptunium, and their order, may be quite different, or they may vanish.", "r²SCAN+U can choose the wrong magnetic order, or give one to a crystal that really has none."], "caution": "The crystal's structure or ground state is in some doubt; see the notes after the results.", "structure": {"cell": {"a": 7.21, "c": 19.512}, "sites": [["Na", "3a", 0, 0, 0], ["Na", "3a", 0, 0, 0.4879], ["In", "3a", 0, 0, 0.2061], ["Np", "3a", 0, 0, 0.6857], ["Cl", "9b", 0.0133, 0.3438, 0.753], ["Cl", "9b", 0.0216, 0.6044, 0.2572]], "relaxed_in": "r²SCAN+U (U = 1 eV on Np)", "starting_structure": "a calculated one from the Alexandria database"}, "values": {"mean_charges_e": {"Na": 0.89, "In": 0.82, "Np": 2.11, "Cl": -0.78}, "mean_basin_volumes_Å3": {"Na": 9.5, "In": 32.4, "Np": 21.8, "Cl": 35.9}}, "ground_state": {"method": "r²SCAN+U", "program": "our DFT code", "energy_above_hull_meV_per_atom": 46, "magnetic_order": "ferromagnetic", "kind_of_order_is_decided_in_this_method": false}, "notes_on_the_results": {"notes": ["The remaining notes are on the crystal's structure and ground state.", "The magnetic order is undecided, since the lowest states are too close to rank with confidence. The spins lie 7.2 Å or more apart and hardly couple, so they would be paramagnetic at all but the lowest temperatures."]}, "run_times": {"this_property": ["Our DFT code, r²SCAN+U single point with Bader charges (10 atoms, 200 k-points, spin-polarised): 39 s on 16 vCPUs (Intel Xeon)."]}}